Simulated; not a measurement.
{"series": "Core levels of the products of the adsorption of HCl on the close-packed faces of bare metals", "what_changes": "the metal", "about": "These values are gathered from the members' own records, and the series may have further members that aren't given here. A pair of members is compared in the methods that have both. The methods disagree on it if two put it in opposite orders, each by more than any stated margin, and it's otherwise too close to tell if one is within that margin. Signs are counted likewise. A percentage is null where the mean size is within the margin. Agreement between methods doesn't show that they're right.", "quantities": [{"quantity": "Cl 2p3/2 binding energy from the Fermi level, in eV", "methods_and_checks": ["Plane-wave PAW DFT in VASP 6.6.1, as the difference of total energies with and without a core hole, corrected on a surface for the hole's periodic images. Each functional takes the same structure, which r²SCAN+rVV10 in our DFT code relaxed, mostly from a learned potential's proposal. Each element's binding energies are tied to one measured line, so the functionals' agreement on their size shows little, and it's their changes between members that test them. The runs have a frozen core, and on our test molecules r²SCAN's 2p shifts of Al, Si, P and S were on average 6 to 7% larger than all-electron PySCF's, by up to 0.6 eV, and some metals' were off by as large a share or more. A small shift whose initial- and final-state parts nearly cancel can be off by a larger one. A member with unlike atoms of an element gives the sort that its note names. Unless the quantity names an element, that atom can be of another element from one member to the next, as the one that binds comes first. Outside metals each face has its own zero, its vacuum level, so a change of binding energy between faces includes that of their potentials, and spectra wouldn't show it as it stands. Members can differ in their site and coverage, and their own records have the known errors."], "members": [{"member": "bare Al(111)", "note": "2p3/2 of Cl, bonded to Al of the surface; its sort is unchecked against measurements", "r²SCAN": 198.08, "RPBE": 198.12, "PBEsol": 198.17}, {"member": "bare Co(0001)", "note": "2p3/2 of Cl, bonded to 3 Co of the surface", "r²SCAN": 198.68, "RPBE": 198.74, "PBEsol": 198.74}, {"member": "bare Mo(110)", "note": "2p3/2 of Cl, bonded to 3 Mo of the surface", "r²SCAN": 199.38, "RPBE": 199.41, "PBEsol": 199.45}, {"member": "bare Ru(0001)", "note": "2p3/2 of Cl, bonded to 3 Ru of the surface", "r²SCAN": 198.86, "RPBE": 198.94, "PBEsol": 198.98}, {"member": "bare Rh(111)", "note": "2p3/2 of Cl, bonded to 3 Rh of the surface", "r²SCAN": 198.64, "RPBE": 198.73, "PBEsol": 198.77}, {"member": "bare Pd(111)", "note": "2p3/2 of Cl, bonded to 3 Pd of the surface", "r²SCAN": 197.94, "RPBE": 198.04, "PBEsol": 198.08}, {"member": "bare Ta(110)", "note": "2p3/2 of Cl, bonded to 3 Ta of the surface", "r²SCAN": 199.79, "RPBE": 199.8, "PBEsol": 199.82}, {"member": "bare W(110)", "note": "2p3/2 of Cl, bonded to 3 W of the surface; its sort is unchecked against measurements", "r²SCAN": 199.58, "RPBE": 199.63, "PBEsol": 199.66}, {"member": "bare Ir(111)", "note": "2p3/2 of Cl, bonded to 3 Ir of the surface", "r²SCAN": 198.8, "RPBE": 198.89, "PBEsol": 198.94}, {"member": "bare Pt(111)", "note": "2p3/2 of Cl, bonded to 3 Pt of the surface", "r²SCAN": 198.45, "RPBE": 198.55, "PBEsol": 198.6}], "agreement": {"margin": 0.1, "all methods": {"on_each_member's_sign": {"agree": 10, "disagree": 0}, "on_each_pair's_order": {"agree": 42, "disagree": 0, "too_close_to_tell": 3}}, "RPBE against r²SCAN": {"on_each_member's_sign": {"agree": 10, "disagree": 0}, "on_each_pair's_order": {"agree": 42, "disagree": 0, "too_close_to_tell": 3}, "mean_difference": 0.065, "mean_absolute_difference_as_percent_of_the_mean_size": 0.0, "mean_absolute_difference_in_changes_between_members_as_percent_of_their_mean_size": 5.2}, "PBEsol against r²SCAN": {"on_each_member's_sign": {"agree": 10, "disagree": 0}, "on_each_pair's_order": {"agree": 42, "disagree": 0, "too_close_to_tell": 3}, "mean_difference": 0.101, "mean_absolute_difference_as_percent_of_the_mean_size": 0.1, "mean_absolute_difference_in_changes_between_members_as_percent_of_their_mean_size": 6.7}}}, {"quantity": "shift from free HCl's Cl bonded to H, in eV", "methods_and_checks": ["Plane-wave PAW DFT in VASP 6.6.1, as the difference of total energies with and without a core hole, corrected on a surface for the hole's periodic images. Each functional takes the same structure, which r²SCAN+rVV10 in our DFT code relaxed, mostly from a learned potential's proposal. Each element's binding energies are tied to one measured line, so the functionals' agreement on their size shows little, and it's their changes between members that test them. The runs have a frozen core, and on our test molecules r²SCAN's 2p shifts of Al, Si, P and S were on average 6 to 7% larger than all-electron PySCF's, by up to 0.6 eV, and some metals' were off by as large a share or more. A small shift whose initial- and final-state parts nearly cancel can be off by a larger one. A member with unlike atoms of an element gives the sort that its note names. Unless the quantity names an element, that atom can be of another element from one member to the next, as the one that binds comes first. Outside metals each face has its own zero, its vacuum level, so a change of binding energy between faces includes that of their potentials, and spectra wouldn't show it as it stands. Members can differ in their site and coverage, and their own records have the known errors."], "members": [{"member": "bare Al(111)", "note": "2p3/2 of Cl, bonded to Al of the surface; counted from free HCl's Cl bonded to H; its sort is unchecked against measurements", "r²SCAN": -5.25, "RPBE": -5.3, "PBEsol": -5.12}, {"member": "bare Co(0001)", "note": "2p3/2 of Cl, bonded to 3 Co of the surface; counted from free HCl's Cl bonded to H", "r²SCAN": -3.69, "RPBE": -3.87, "PBEsol": -3.54}, {"member": "bare Mo(110)", "note": "2p3/2 of Cl, bonded to 3 Mo of the surface; counted from free HCl's Cl bonded to H", "r²SCAN": -3.38, "RPBE": -3.53, "PBEsol": -3.2}, {"member": "bare Ru(0001)", "note": "2p3/2 of Cl, bonded to 3 Ru of the surface; counted from free HCl's Cl bonded to H", "r²SCAN": -3.48, "RPBE": -3.59, "PBEsol": -3.24}, {"member": "bare Rh(111)", "note": "2p3/2 of Cl, bonded to 3 Rh of the surface; counted from free HCl's Cl bonded to H", "r²SCAN": -3.62, "RPBE": -3.69, "PBEsol": -3.33}, {"member": "bare Pd(111)", "note": "2p3/2 of Cl, bonded to 3 Pd of the surface; counted from free HCl's Cl bonded to H", "r²SCAN": -4.17, "RPBE": -4.28, "PBEsol": -3.91}, {"member": "bare Ta(110)", "note": "2p3/2 of Cl, bonded to 3 Ta of the surface; counted from free HCl's Cl bonded to H", "r²SCAN": -2.71, "RPBE": -2.93, "PBEsol": -2.69}, {"member": "bare W(110)", "note": "2p3/2 of Cl, bonded to 3 W of the surface; counted from free HCl's Cl bonded to H; its sort is unchecked against measurements", "r²SCAN": -2.89, "RPBE": -3.07, "PBEsol": -2.81}, {"member": "bare Ir(111)", "note": "2p3/2 of Cl, bonded to 3 Ir of the surface; counted from free HCl's Cl bonded to H", "r²SCAN": -3.03, "RPBE": -3.15, "PBEsol": -2.81}, {"member": "bare Pt(111)", "note": "2p3/2 of Cl, bonded to 3 Pt of the surface; counted from free HCl's Cl bonded to H", "r²SCAN": -3.15, "RPBE": -3.31, "PBEsol": -2.96}], "agreement": {"margin": 0.1, "all methods": {"on_each_member's_sign": {"agree": 10, "disagree": 0}, "on_each_pair's_order": {"agree": 41, "disagree": 0, "too_close_to_tell": 4}}, "RPBE against r²SCAN": {"on_each_member's_sign": {"agree": 10, "disagree": 0}, "on_each_pair's_order": {"agree": 41, "disagree": 0, "too_close_to_tell": 4}, "mean_difference": -0.135, "mean_absolute_difference_as_percent_of_the_mean_size": 3.8, "mean_absolute_difference_in_changes_between_members_as_percent_of_their_mean_size": 7.7}, "PBEsol against r²SCAN": {"on_each_member's_sign": {"agree": 10, "disagree": 0}, "on_each_pair's_order": {"agree": 41, "disagree": 0, "too_close_to_tell": 4}, "mean_difference": 0.176, "mean_absolute_difference_as_percent_of_the_mean_size": 5.0, "mean_absolute_difference_in_changes_between_members_as_percent_of_their_mean_size": 12.2}}}, {"quantity": "shift from the substrate's own line, of a surface atom that the species has changed, in eV", "methods_and_checks": ["Plane-wave PAW DFT in VASP 6.6.1, as the difference of total energies with and without a core hole, corrected on a surface for the hole's periodic images. Each functional takes the same structure, which r²SCAN+rVV10 in our DFT code relaxed, mostly from a learned potential's proposal. Each element's binding energies are tied to one measured line, so the functionals' agreement on their size shows little, and it's their changes between members that test them. The runs have a frozen core, and on our test molecules r²SCAN's 2p shifts of Al, Si, P and S were on average 6 to 7% larger than all-electron PySCF's, by up to 0.6 eV, and some metals' were off by as large a share or more. A small shift whose initial- and final-state parts nearly cancel can be off by a larger one. A member with unlike atoms of an element gives the sort that its note names. Unless the quantity names an element, that atom can be of another element from one member to the next, as the one that binds comes first. Outside metals each face has its own zero, its vacuum level, so a change of binding energy between faces includes that of their potentials, and spectra wouldn't show it as it stands. Members can differ in their site and coverage, and their own records have the known errors."], "members": [{"member": "bare Al(111)", "note": "2p3/2 of surface Al bonded to 6 Al, and to Cl of the species; its sort is unchecked against measurements", "r²SCAN": 0.35, "RPBE": 0.36, "PBEsol": 0.36}, {"member": "bare Co(0001)", "note": "2p3/2 of surface Co bonded to 9 Co, and to Cl of the species; its own record has a doubt", "r²SCAN": -0.14, "RPBE": -0.19, "PBEsol": -0.2}, {"member": "bare Mo(110)", "note": "3d5/2 of surface Mo bonded to 10 Mo, and to Cl of the species", "r²SCAN": -0.15, "RPBE": -0.17, "PBEsol": -0.16}, {"member": "bare Ru(0001)", "note": "3d5/2 of surface Ru bonded to 9 Ru, and to Cl of the species", "r²SCAN": -0.26, "RPBE": -0.25, "PBEsol": -0.22}, {"member": "bare Rh(111)", "note": "3d5/2 of surface Rh bonded to 9 Rh, and to Cl of the species", "r²SCAN": -0.34, "RPBE": -0.34, "PBEsol": -0.33}, {"member": "bare Pd(111)", "note": "3d5/2 of surface Pd bonded to 9 Pd, and to Cl of the species", "r²SCAN": -0.05, "RPBE": -0.07, "PBEsol": -0.07}, {"member": "bare Ta(110)", "note": "4f7/2 of surface Ta bonded to 10 Ta, and to Cl of the species", "r²SCAN": 0.51, "RPBE": 0.47, "PBEsol": 0.48}, {"member": "bare W(110)", "note": "4f7/2 of surface W bonded to 10 W, and to Cl of the species; its sort is unchecked against measurements", "r²SCAN": -0.16, "RPBE": -0.15, "PBEsol": -0.14}, {"member": "bare Ir(111)", "note": "4f7/2 of surface Ir bonded to 9 Ir, and to Cl of the species", "r²SCAN": -0.36, "RPBE": -0.36, "PBEsol": -0.34}, {"member": "bare Pt(111)", "note": "4f7/2 of surface Pt bonded to 9 Pt, and to Cl of the species", "r²SCAN": -0.08, "RPBE": -0.12, "PBEsol": -0.11}], "agreement": {"margin": 0.1, "all methods": {"on_each_member's_sign": {"agree": 8, "disagree": 0, "too_close_to_tell": 2}, "on_each_pair's_order": {"agree": 29, "disagree": 0, "too_close_to_tell": 16}}, "RPBE against r²SCAN": {"on_each_member's_sign": {"agree": 8, "disagree": 0, "too_close_to_tell": 2}, "on_each_pair's_order": {"agree": 29, "disagree": 0, "too_close_to_tell": 16}, "mean_difference": -0.014, "mean_absolute_difference_as_percent_of_the_mean_size": 8.3, "mean_absolute_difference_in_changes_between_members_as_percent_of_their_mean_size": 8.7}, "PBEsol against r²SCAN": {"on_each_member's_sign": {"agree": 8, "disagree": 0, "too_close_to_tell": 2}, "on_each_pair's_order": {"agree": 29, "disagree": 0, "too_close_to_tell": 16}, "mean_difference": -0.005, "mean_absolute_difference_as_percent_of_the_mean_size": 10.4, "mean_absolute_difference_in_changes_between_members_as_percent_of_their_mean_size": 11.5}}}]}